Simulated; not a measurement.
{"formula": "Na6CoBr6Cl2", "space_group": "R-3m", "property": "electric field gradients and quadrupole couplings", "method": {"name": "r²SCAN+U+rVV10 (U = 2.3 eV on Co)", "program": "dft", "known_error": "In our tests on 74 crystals, none a known magnet or with a U, 83 quadrupole couplings lay typically 10% from the measured ones, but small ones can be far off, and in four salts with nearly degenerate d orbitals Fe's Mössbauer splittings were mostly 1.6 to 3 times too large."}, "notes": ["The gradients are for atoms at rest. Vzz is the tensor's principal value of largest size. A coupling is the size of eQVzz/h, for the isotope's tabulated quadrupole moment Q (Stone, IAEA, INDC(NDS)-0833, 2021). A site's number counts its element's sites in the structure's order.", "The gradients are those of the magnetic state, whose order, uneven filling of the orbitals or slight distortion can give a site a gradient or an asymmetry that the structure's symmetry forbids. Where it makes a site's atoms differ, the largest is given. An NQR line leaves out the hyperfine field of that order, which would split it.", "The remaining notes are on the crystal's structure and ground state.", "In our tests on five chlorides and bromides, the gap in r²SCAN with a U was up to 1.5 eV too narrow.", "r²SCAN+U+rVV10 can choose the wrong magnetic order, or give one to a crystal that really has none.", "With a U, an order of the d orbitals can distort a crystal far more than it really does."], "caution": "The crystal's structure or ground state is in some doubt; see the notes after the results.", "values": {"sites": {"Na1": {"Vzz_1e21_V_per_m2": -0.24, "asymmetry": 0.02, "isotope": "23Na", "quadrupole_coupling_size_MHz": 0.608, "highest_NQR_line_MHz": 0.304}, "Na2": {"Vzz_1e21_V_per_m2": -0.27, "asymmetry": 0.11, "isotope": "23Na", "quadrupole_coupling_size_MHz": 0.667, "highest_NQR_line_MHz": 0.334}, "Co": {"Vzz_1e21_V_per_m2": 7.63, "asymmetry": 0.0, "isotope": "59Co", "quadrupole_coupling_size_MHz": 77.5, "highest_NQR_line_MHz": 16.6}, "Br": {"Vzz_1e21_V_per_m2": 10.7, "asymmetry": 0.07, "Vzz_axis": "towards a neighbouring Co", "isotope": "79Br", "quadrupole_coupling_size_MHz": 80.2, "highest_NQR_line_MHz": 40.2}, "Cl": {"Vzz_1e21_V_per_m2": -0.054, "asymmetry": 0.0, "isotope": "35Cl", "quadrupole_coupling_size_MHz": 0.107, "highest_NQR_line_MHz": 0.053}}}, "structure": {"cell": {"a": 8.14, "c": 19.834}, "sites": [["Na", "9d", 0.5, 0, 0.5], ["Na", "9e", 0.5, 0, 0], ["Co", "3a", 0, 0, 0], ["Br", "18h", 0.1535, 0.8465, 0.0765], ["Cl", "6c", 0, 0, 0.2499]], "relaxed_in": "r²SCAN+U+rVV10 (U = 2.3 eV on Co)", "starting_structure": "a calculated one, made by putting other elements into a structure from the Materials Project or the Crystallography Open Database and relaxing it with the learned potential PET-OMat"}, "ground_state": {"method": "r²SCAN+U+rVV10", "program": "dft", "energy_above_hull_meV_per_atom": 18, "magnetic_order": "antiferromagnetic"}, "notes_on_the_results": {"notes": ["Among the atoms of Br, Vzz lies along 3 different directions.", "By Löwdin's projections, Br's p orbital along the axis of Vzz holds 1.85 electrons, and the two across it 1.92 each on average. These counts move charge from anions to cations, so they compare only between sites with like neighbours, and to about 0.03 electron. In our tests an imbalance of under 0.2 electron followed the gradient poorly.", "The remaining notes are on the crystal's structure and ground state.", "The crystal's structure is within 0.1 Å of space group Fm-3m.", "The crystal's relaxation began in space group Fm-3m with 15 atoms in the primitive cell, and didn't keep that symmetry.", "The spins lie 8.1 Å or more apart and hardly couple, so they would be paramagnetic at all but the lowest temperatures.", "The electrons with a U may settle in several states, and this is the lowest that a search found in this cell."]}, "run_times": {"this_property": ["r²SCAN+U+rVV10 single point with electric field gradients (30 atoms, 64 k-points, spin-polarised): 63 s on 16 vCPUs (Intel Xeon).", "r²SCAN+U+rVV10 single point (30 atoms, 64 k-points, spin-polarised): 45 s on 16 vCPUs (AMD EPYC).", "Together these used 29 vCPU-minutes."]}}